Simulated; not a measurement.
{"formula": "CuAlTe2", "space_group": "I-42d", "property": "a calculation that gave no result", "of": "the paramagnet's gap, local moments and mass enhancement, from its d electrons' repulsion", "method": {"name": "DFT+DMFT, starting from the crystal as relaxed in r²SCAN+rVV10", "program": "Quantum ESPRESSO 7.5", "settings": {"double_counting": "fixed", "kelvin": 600, "anion_u": true}, "in_general": "Dynamical mean-field theory solves open d shells' density–density repulsion by quantum Monte Carlo, without magnetic order, spin–orbit coupling or correlations between atoms. It starts from DFT, with a fixed U lowering anions' p levels. U is from linear response (±0.5 eV), and J 70% of the atom's. Gaps are mostly within 1 eV of measurement (Fe₂O₃'s is nearly doubled), γ within about threefold. Some Mott insulators stay metallic. Its bands are r²SCAN's, or PBEsol's if that loop fails, lets a d count run away or loses a high spin. In our tests its gaps on r²SCAN's and PBEsol's bands differed by up to about 0.8 eV, either way. On r²SCAN's its γ was lower in 9 of 10 metals, typically by 15%, and so further below measurement in 8. On r²SCAN's bands over a third of the high-spin oxides of Mn, Fe and Co didn't settle, and so got no values. On PBEsol's, the fluoride MnF₂'s gap is 2 to 4 eV too narrow. Quantum ESPRESSO gives the bands and U. TRIQS gives the orbitals and lattice sums, and w2dynamics the Monte Carlo, which TRIQS repeats. Our own scripts run the loop, fit the self-energy, and derive gaps, masses and γ."}, "notes": ["Its times may leave out other runs that it had begun."], "structure": {"cell": {"a": 6.014, "c": 11.955}, "sites": [["Cu", "4a", 0, 0, 0], ["Al", "4b", 0, 0, 0.5], ["Te", "8d", 0.2408, 0.25, 0.125]], "relaxed_in": "r²SCAN+rVV10", "starting_structure": "a calculated one from the Materials Project"}, "notes_on_the_results": {"notes": ["In PBEsol without spin, the d shell of Cu has under 0.25 states in the nearest 1.5 eV of the filled bands or of the empty ones. That is this method's cut-off, so it finds no open shell to correlate."]}, "run_times": {"this_calculation": ["Quantum ESPRESSO, PBEsol ground state with its orbital projections (8 atoms): 11 s on 16 vCPUs (AMD EPYC)."]}}